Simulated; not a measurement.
{"formula": "TlNiRu2O8", "space_group": "C2/m", "property": "band gap", "method": {"name": "HSE06, without phonons or spin–orbit coupling", "program": "dft", "known_error": "In our tests HSE06 and r²SCAN disagreed on which magnets are half-metals, as on Co₂MnSi and Co₂FeSi, and we have no test of one spin's gap against measurement."}, "notes": ["HSE06 exaggerates a metal's splitting of the spins, and can make a half-metal of one that really has no such gap, or no moments.", "The calculation keeps the crystal's symmetry, so it could miss a gap that needs orbitals or charges to order, or atoms to pair.", "Spin–orbit coupling, which is left out, can open a gap in a partly filled 4d or 5d shell.", "An atomic sphere holds only a third to three quarters of a 4d or 5d ion's spin.", "The remaining notes are on the crystal's structure and ground state.", "The magnetic orders were compared without spin–orbit coupling, which is strong on Ru, and can change which is lowest.", "r²SCAN+U can choose the wrong magnetic order, or give one to a crystal that really has none."], "caution": "The crystal's structure or ground state is in some doubt; see the notes after the results.", "values": {"band_gap_eV": 0.0, "gap_of_one_spin_eV": 2.59, "sizes_of_the_largest_moments_within_atomic_spheres_μB": {"Ni": 1.63, "Ru": 0.6, "O": 0.17}}, "structure": {"cell": {"a": 8.34, "b": 5.746, "c": 7.819, "beta": 97.15}, "sites": [["Tl", "2a", 0, 0, 0], ["Ni", "2c", 0, 0, 0.5], ["Ru", "4i", 0.3884, 0, 0.7043], ["O", "4i", 0.2388, 0, 0.526], ["O", "4i", 0.3171, 0, 0.9025], ["O", "8j", -0.0026, 0.2446, 0.3103]], "relaxed_in": "r²SCAN+U (U = 2.4 eV on Ni)", "starting_structure": "a calculated one from the Alexandria database"}, "ground_state": {"method": "r²SCAN+U", "program": "dft", "energy_above_hull_meV_per_atom": 115, "band_gap_eV": 0.0, "band_gap_with_spin_orbit_eV": 0.0, "magnetic_order": "ferrimagnetic"}, "notes_on_the_results": {"notes": ["The valence and conduction bands overlap, by at least 0.07 eV.", "It is a half-metal in HSE06: the minority spin has a gap of 2.59 eV, with the Fermi level about 1.7 eV above the gap's lower edge.", "In r²SCAN+U it is a half-metal too.", "The remaining notes are on the crystal's structure and ground state.", "The crystal comes out as a metal with its U, which suits insulators: a U favours moments, and an order of charges or orbitals that would open a gap can be missed."]}, "run_times": {"this_property": ["HSE06 single point with band energies, 2 runs (12 atoms, 108 k-points, bands at 13 k-points, spin-polarised): 54 s to 2.2 min each on 16 vCPUs (Intel Xeon).", "PBEsol+U single point, 4 runs (12 atoms, 18 k-points, spin-polarised): 5 to 14 s each on 4 vCPUs, summing to 31 s.", "PBEsol+U search for the lowest filling of the orbitals (12 atoms, 18 k-points, spin-polarised, light settings): 41 s on 4 vCPUs (Intel Xeon).", "Together these used 55 vCPU-minutes."]}}